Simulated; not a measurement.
{"subject": "Diffusion of P along the Σ3 (112)[1-10] symmetric tilt boundary of Cu (fcc)", "series": ["Solutes and the host's own atoms diffusing along the Σ3 (112)[1-10] symmetric tilt boundary of Cu (fcc), in which the moving element changes", "Diffusion of P along grain boundaries of Cu (fcc), in which the boundary changes", "Diffusion of P along the Σ3 (112)[1-10] symmetric tilt boundary of metals, in which the host changes"], "method": "Plane-wave PAW r²SCAN, at a cutoff of 450 eV, with no spin–orbit coupling, zero-point energy, tunnelling or entropy. The periodic cell has 232 sites and one defect, 8.0 Å from its images. Its size is fixed, as are the atoms at its second boundary, 21.3 Å away. The perfect crystal's cell has 108 sites, and meshes that are about as dense. A learned potential proposed the defect's forms and the hops between them, some of several atoms at once, within about 4.5 Å of the boundary. An optimiser of ours then relaxed on r²SCAN's forces the forms that might be lowest, and the forms and saddles of the lowest routes, aiming at 0.03 eV/Å, on 6 k-points and with a Gaussian smearing of 0.25 eV. Those runs had no spin. It passed by those of the host's hops that the potential, corrected by the case's DFT results, put about 0.3 eV or more under their route's top. For some lesser hop it found only a path that stays under the route's top, and no saddle. Hops in which atoms pass from site to site in a ring round the cell were left out. Each relaxed hop was traced from end to end, in steps that move no atom by more than about 1 Å, so a short one may have no points but its ends and its top. No frequencies were calculated. Each energy is a single point on 21 k-points, with a search for lower electronic states, extrapolated from a smearing of 0.15 eV. There the program solves a few k-points and interpolates to the rest, and the search's trials take a coarser mesh. The other methods are such single points on r²SCAN's deciding structures, on 21 k-points, scaled to their own volume of Cu: PBEsol (360 eV, lengths × 0.9964) and RPBE (360 eV, lengths × 1.0269). Lengths, charges and moments are r²SCAN's. A route is a chain of hops that carries P on without end, at least partly along the named direction, and its migration barrier is its highest point over that defect's lowest form. A guest and its vacancy or extra atom travel together, within about half the cell's width, so routes on which they part are left out. Each activation energy counts from the lowest state in its own cell, so where the boundary binds the mover it can have a higher one than the crystal and still carry more. An activation energy adds the cost of forming that defect from the lowest state of P in the same cell, with the host's atoms taken from or given to the perfect crystal.", "known_errors": "In random cases without a gap, a second search, twice as hard and on another potential, changed the easiest direction's value by 0.03 eV on average (2% of the mean value), and by over 0.1 eV in 4 of 32, and the other direction's by 0.02 eV on average (1% of the mean value), and by over 0.1 eV in 3 of 32. In tests, mostly of metals' grain boundaries, a new search in a cell of about twice the area changed the easiest direction's value by 0.15 eV on average (8% of the mean value), and by over 0.1 eV in 7 of 12, and the other direction's by 0.13 eV on average (6% of the mean value), and by over 0.1 eV in 3 of 11. One ordered boundary or interface at 0 K isn't a real one, which is more disordered and has many routes.", "lab_check": "This sort missed its lab check, of activation energies in metals. Differences between guests in one metal were off by 0.41 eV, or 148% of their measured size. Differences between metals' self-diffusion were off by 0.50 eV, or 54% of their measured size. Most guests' measurements are of the triple product, which includes segregation, and were compared with the route's top over the guest in the perfect crystal. The median of three of our higher-energy boundaries stood for a polycrystal. Each was taken in its easiest direction, though a real polycrystal needs the harder ones too.", "clean_boundary": {"method": "r²SCAN", "crystal": "fcc", "sigma": 3, "disorientation_deg": 60.0, "energy_J_m2": 0.657, "excess_volume_A": 0.1, "work_of_separation_J_m2": 2.94, "roomiest_hole_radius_A": 1.91, "roomiest_hole_radius_in_the_bulk_A": 1.79, "repeat_in_coincidence_cells": 1, "found_by": "A search of 1,000 trials on interatomic potentials, ranked by the learned PET-MAD, varied the grains' slide, the boundary's number of atoms and its repeat, at the crystal's composition. r²SCAN relaxed the lowest candidates, and this is the lowest of those that ended soundly, or the simplest that ties with it."}, "doubts": ["Some of these results are doubtful; see the notes after them."], "in_the_perfect_crystal": [{"defect": "P on a site", "searched": {"PET-MAD": {"starts": 5, "forms": 1}, "r²SCAN": {"forms": 1}}, "forms": [{"form": "A", "P": {"neighbours_A": {"Cu": [2.53, 2.53, 2.53, 2.53, 2.53, 2.53, 2.53, 2.53, 2.53, 2.53, 2.53, 2.53]}, "next_atom_beyond_those_A": 3.6, "Voronoi_volume_A3": 11.4, "from_the_nearest_Cu_site_A": 0.0, "Bader_charge_e": -0.57}, "over_the_lowest_form_eV": {"r²SCAN": 0.0}}], "lowest_form_over_the_lowest_state_of_P_here_eV": {"r²SCAN": 0.0, "PBEsol": 0.0, "RPBE": 0.0}}, {"defect": "P in place of Cu, with one Cu vacancy", "searched": {"PET-MAD": {"starts": 20, "forms": 5, "paths": 9}, "r²SCAN": {"forms": 1, "paths": 2}}, "forms": [{"form": "A", "P": {"neighbours_A": {"Cu": [2.48, 2.48, 2.48, 2.48, 2.5, 2.53, 2.53, 2.53, 2.53, 2.53, 2.54]}, "next_atom_beyond_those_A": 3.59, "Voronoi_volume_A3": 12.0, "from_the_nearest_Cu_site_A": 0.01, "Bader_charge_e": -0.57}, "emptiest_Cu_site_before_it_was_emptied": {"neighbours_A": {"Cu": [2.53, 2.53, 2.53, 2.53, 2.53, 2.53, 2.53, 2.53, 2.53, 2.53, 2.53, 2.53]}, "next_atom_beyond_those_A": 3.58, "Voronoi_volume_A3": 11.4}, "nearest_atom_to_that_site_now_A": 2.47, "P_to_that_A": 2.52, "over_the_lowest_form_eV": {"r²SCAN": 0.0}}], "lowest_form_over_the_lowest_state_of_P_here_eV": {"r²SCAN": 0.89, "PBEsol": 1.01, "RPBE": 0.78}, "main_hops": [{"hop": 1, "between_forms": ["A", "A"], "atoms_that_move_A": [["P", 2.52]], "P_at_the_top": {"neighbours_A": {"Cu": [2.25, 2.25, 2.26, 2.26]}, "next_atom_beyond_those_A": 2.73, "Voronoi_volume_A3": 14.1, "Bader_charge_e": -0.41}, "top_over_its_two_ends_eV": {"r²SCAN": [0.6, 0.6]}, "top_over_the_lowest_form_eV": {"r²SCAN": 0.6}}, {"hop": 2, "between_forms": ["A", "A"], "atoms_that_move_A": [["Cu", 2.42]], "Cu_at_the_top": {"neighbours_A": {"P": [2.25], "Cu": [2.34, 2.36, 2.37, 2.68, 2.68, 2.79, 2.79]}, "next_atom_beyond_those_A": 3.22, "Voronoi_volume_A3": 14.4, "Bader_charge_e": 0.15}, "top_over_its_two_ends_eV": {"r²SCAN": [0.62, 0.62]}, "top_over_the_lowest_form_eV": {"r²SCAN": 0.62}}], "lowest_route_in_any_direction": {"hops_in_a_repeat": 4, "repeat_A": 2.53, "highest_hop": 2, "migration_barrier_eV": {"r²SCAN": 0.62, "PBEsol": 0.63, "RPBE": 0.51}}}, {"defect": "P as an interstitial, or on a site beside an interstitial Cu atom", "searched": {"PET-MAD": {"starts": 59, "forms": 5, "paths": 168}, "r²SCAN": {"forms": 1, "paths": 1, "further_tops_looked_at": 1}}, "forms": [{"form": "A", "P": {"neighbours_A": {"Cu": [2.06, 2.15, 2.15, 2.15, 2.16, 2.39]}, "next_atom_beyond_those_A": 2.72, "Voronoi_volume_A3": 9.7, "from_the_nearest_Cu_site_A": 1.21, "Bader_charge_e": -0.44}, "host_atoms_well_off_their_sites": 1, "over_the_lowest_form_eV": {"r²SCAN": 0.0}}], "lowest_form_over_the_lowest_state_of_P_here_eV": {"r²SCAN": 2.29, "PBEsol": 2.41, "RPBE": 1.87}, "main_hops": [{"hop": 1, "between_forms": ["A", "A"], "atoms_that_move_A": [["P", 1.71], ["Cu", 1.21]], "P_at_the_top": {"neighbours_A": {"Cu": [2.02, 2.02, 2.27, 2.27, 2.28, 2.28]}, "next_atom_beyond_those_A": 2.79, "Voronoi_volume_A3": 9.8, "Bader_charge_e": -0.4}, "top_over_its_two_ends_eV": {"r²SCAN": [0.63, 0.63]}, "top_over_the_lowest_form_eV": {"r²SCAN": 0.63}}], "lowest_route_in_any_direction": {"hops_in_a_repeat": 2, "repeat_A": 2.53, "highest_hop": 1, "migration_barrier_eV": {"r²SCAN": 0.63, "PBEsol": 0.64, "RPBE": 0.55}}}], "at_the_boundary": [{"defect": "P on a site", "searched": {"PET-MAD": {"starts": 28, "forms": 12}, "r²SCAN": {"forms": 4}}, "forms": [{"form": "A", "P": {"height_A": 0.83, "neighbours_A": {"Cu": [2.38, 2.38, 2.4, 2.4, 2.43, 2.43, 2.44, 2.45, 2.47, 2.57, 2.57]}, "next_atom_beyond_those_A": 3.25, "Voronoi_volume_A3": 10.7, "from_the_nearest_Cu_site_A": 0.16, "Bader_charge_e": -0.59}, "over_the_lowest_form_eV": {"r²SCAN": 0.0}}, {"form": "B", "P": {"height_A": 1.15, "neighbours_A": {"Cu": [2.39, 2.4, 2.41, 2.42, 2.44, 2.44, 2.44, 2.55, 2.55, 2.63, 2.83]}, "next_atom_beyond_those_A": 3.45, "Voronoi_volume_A3": 11.5, "from_the_nearest_Cu_site_A": 0.04, "Bader_charge_e": -0.56}, "over_the_lowest_form_eV": {"r²SCAN": 0.03}}, {"form": "C", "P": {"height_A": 2.98, "neighbours_A": {"Cu": [2.39, 2.39, 2.39, 2.4, 2.43, 2.43, 2.44, 2.47, 2.48, 2.56, 2.56]}, "next_atom_beyond_those_A": 3.33, "Voronoi_volume_A3": 10.7, "from_the_nearest_Cu_site_A": 0.05, "Bader_charge_e": -0.58}, "over_the_lowest_form_eV": {"r²SCAN": 0.05}}], "lowest_form_over_the_lowest_state_of_P_here_eV": {"r²SCAN": 0.0, "PBEsol": 0.0, "RPBE": 0.0}}, {"defect": "P in place of Cu, with one Cu vacancy", "searched": {"PET-MAD": {"starts": 272, "forms": 249, "paths": 620}, "r²SCAN": {"forms": 21, "paths": 18, "further_tops_looked_at": 24}}, "forms": [{"form": "A", "P": {"height_A": 0.81, "neighbours_A": {"Cu": [2.33, 2.33, 2.35, 2.38, 2.39, 2.41, 2.44, 2.45, 2.48, 2.49]}, "next_atom_beyond_those_A": 3.25, "Voronoi_volume_A3": 10.7, "from_the_nearest_Cu_site_A": 0.21, "Bader_charge_e": -0.59}, "emptiest_Cu_site_before_it_was_emptied": {"height_A": 0.92, "neighbours_A": {"Cu": [2.42, 2.42, 2.45, 2.45, 2.45, 2.45, 2.49, 2.49, 2.52, 2.53, 2.53, 2.93]}, "next_atom_beyond_those_A": 3.57, "Voronoi_volume_A3": 11.0}, "nearest_atom_to_that_site_now_A": 2.18, "P_to_that_A": 2.57, "over_the_lowest_form_eV": {"r²SCAN": 0.0}}, {"form": "B", "P": {"height_A": 2.98, "neighbours_A": {"Cu": [2.32, 2.33, 2.37, 2.37, 2.41, 2.43, 2.44, 2.44, 2.45, 2.5]}, "next_atom_beyond_those_A": 3.3, "Voronoi_volume_A3": 10.7, "from_the_nearest_Cu_site_A": 0.08, "Bader_charge_e": -0.58}, "emptiest_Cu_site_before_it_was_emptied": {"height_A": 2.96, "neighbours_A": {"Cu": [2.42, 2.42, 2.43, 2.43, 2.46, 2.46, 2.48, 2.5, 2.5, 2.53, 2.53]}, "next_atom_beyond_those_A": 3.19, "Voronoi_volume_A3": 11.0}, "nearest_atom_to_that_site_now_A": 2.26, "P_to_that_A": 2.56, "over_the_lowest_form_eV": {"r²SCAN": 0.05}}, {"form": "C", "P": {"height_A": 1.1, "neighbours_A": {"Cu": [2.32, 2.42, 2.43, 2.44, 2.45, 2.45, 2.47, 2.51, 2.56, 2.57]}, "next_atom_beyond_those_A": 3.47, "Voronoi_volume_A3": 11.7, "from_the_nearest_Cu_site_A": 0.08, "Bader_charge_e": -0.57}, "emptiest_Cu_site_before_it_was_emptied": {"height_A": 0.92, "neighbours_A": {"Cu": [2.42, 2.42, 2.45, 2.45, 2.45, 2.45, 2.49, 2.49, 2.52, 2.53, 2.53, 2.93]}, "next_atom_beyond_those_A": 3.57, "Voronoi_volume_A3": 11.0}, "nearest_atom_to_that_site_now_A": 2.22, "P_to_that_A": 2.43, "over_the_lowest_form_eV": {"r²SCAN": 0.15}}, {"form": "D", "P": {"height_A": 0.8, "neighbours_A": {"Cu": [2.32, 2.37, 2.4, 2.41, 2.42, 2.42, 2.46, 2.48, 2.49, 2.62]}, "next_atom_beyond_those_A": 3.27, "Voronoi_volume_A3": 11.6, "from_the_nearest_Cu_site_A": 0.19, "Bader_charge_e": -0.57}, "emptiest_Cu_site_before_it_was_emptied": {"height_A": 1.11, "neighbours_A": {"Cu": [2.45, 2.45, 2.47, 2.47, 2.48, 2.51, 2.51, 2.53, 2.53, 2.56, 2.56]}, "next_atom_beyond_those_A": 3.45, "Voronoi_volume_A3": 11.6}, "nearest_atom_to_that_site_now_A": 2.28, "P_to_that_A": 2.36, "over_the_lowest_form_eV": {"r²SCAN": 0.23}}, {"form": "E", "P": {"height_A": 0.04, "neighbours_A": {"Cu": [2.41, 2.42, 2.44, 2.45, 2.45, 2.45, 2.47, 2.48, 2.51, 2.63, 2.9]}, "next_atom_beyond_those_A": 3.49, "Voronoi_volume_A3": 11.5, "from_the_nearest_Cu_site_A": 0.35, "Bader_charge_e": -0.55}, "emptiest_Cu_site_before_it_was_emptied": {"height_A": 0.92, "neighbours_A": {"Cu": [2.42, 2.42, 2.45, 2.45, 2.45, 2.45, 2.49, 2.49, 2.52, 2.53, 2.53, 2.93]}, "next_atom_beyond_those_A": 3.57, "Voronoi_volume_A3": 11.0}, "nearest_atom_to_that_site_now_A": 2.17, "P_to_that_A": 4.29, "over_the_lowest_form_eV": {"r²SCAN": 0.51}}, {"form": "F", "P": {"height_A": 0.52, "neighbours_A": {"Cu": [2.41, 2.44, 2.44, 2.45, 2.46, 2.51, 2.52, 2.57, 2.58]}, "next_atom_beyond_those_A": 3.12, "Voronoi_volume_A3": 13.1, "from_the_nearest_Cu_site_A": 0.4, "Bader_charge_e": -0.53}, "emptiest_Cu_site_before_it_was_emptied": {"height_A": 0.14, "neighbours_A": {"Cu": [2.41, 2.44, 2.49, 2.49, 2.53, 2.53, 2.54, 2.54, 2.55, 2.55, 2.56]}, "next_atom_beyond_those_A": 3.46, "Voronoi_volume_A3": 11.7}, "nearest_atom_to_that_site_now_A": 2.15, "P_to_that_A": 2.15, "over_the_lowest_form_eV": {"r²SCAN": 0.51}}, {"form": "G", "P": {"height_A": 0.07, "neighbours_A": {"Cu": [2.4, 2.43, 2.43, 2.48, 2.49, 2.54, 2.54, 2.54, 2.54, 2.6]}, "next_atom_beyond_those_A": 3.41, "Voronoi_volume_A3": 12.8, "from_the_nearest_Cu_site_A": 0.07, "Bader_charge_e": -0.53}, "emptiest_Cu_site_before_it_was_emptied": {"height_A": 0.87, "neighbours_A": {"Cu": [2.44, 2.45, 2.45, 2.5, 2.5, 2.53, 2.53, 2.56, 2.71, 2.71, 2.79, 2.79]}, "next_atom_beyond_those_A": 3.19, "Voronoi_volume_A3": 12.0}, "nearest_atom_to_that_site_now_A": 2.3, "P_to_that_A": 2.45, "over_the_lowest_form_eV": {"r²SCAN": 0.54}}, {"form": "H", "P": {"height_A": 0.11, "neighbours_A": {"Cu": [2.33, 2.38, 2.42, 2.45, 2.46, 2.47, 2.53, 2.56, 2.61, 2.7, 2.71]}, "next_atom_beyond_those_A": 3.46, "Voronoi_volume_A3": 11.6, "from_the_nearest_Cu_site_A": 0.16, "Bader_charge_e": -0.56}, "emptiest_Cu_site_before_it_was_emptied": {"height_A": 0.87, "neighbours_A": {"Cu": [2.44, 2.45, 2.45, 2.5, 2.5, 2.53, 2.53, 2.56, 2.71, 2.71, 2.79, 2.79]}, "next_atom_beyond_those_A": 3.19, "Voronoi_volume_A3": 12.0}, "nearest_atom_to_that_site_now_A": 2.34, "P_to_that_A": 3.36, "over_the_lowest_form_eV": {"r²SCAN": 0.61}}], "main_hops": [{"hop": 1, "between_forms": ["D", "D"], "atoms_that_move_A": [["Cu", 2.38]], "Cu_at_the_top": {"height_A": 1.06, "neighbours_A": {"P": [2.16], "Cu": [2.31, 2.47, 2.55, 2.55, 2.66, 2.67]}, "next_atom_beyond_those_A": 2.88, "Voronoi_volume_A3": 14.0, "Bader_charge_e": 0.12}, "top_over_its_two_ends_eV": {"r²SCAN": [0.49, 0.49]}, "top_over_the_lowest_form_eV": {"r²SCAN": 0.72}}, {"hop": 2, "between_forms": ["D", "C"], "atoms_that_move_A": [["P", 2.34]], "P_at_the_top": {"height_A": 0.08, "neighbours_A": {"Cu": [2.18, 2.28, 2.3, 2.35, 2.55, 2.64, 2.7]}, "next_atom_beyond_those_A": 3.03, "Voronoi_volume_A3": 13.5, "Bader_charge_e": -0.45}, "top_over_its_two_ends_eV": {"r²SCAN": [0.5, 0.59]}, "top_over_the_lowest_form_eV": {"r²SCAN": 0.74}}, {"hop": 3, "between_forms": ["F", "G"], "atoms_that_move_A": [["P", 2.16]], "P_at_the_top": {"height_A": 0.13, "neighbours_A": {"Cu": [2.3, 2.31, 2.33, 2.34]}, "next_atom_beyond_those_A": 2.68, "Voronoi_volume_A3": 14.2, "Bader_charge_e": -0.47}, "top_over_its_two_ends_eV": {"r²SCAN": [0.36, 0.32]}, "top_over_the_lowest_form_eV": {"r²SCAN": 0.86}}, {"hop": 4, "between_forms": ["E", "G"], "atoms_that_move_A": [["Cu", 2.06]], "Cu_at_the_top": {"height_A": 1.07, "neighbours_A": {"Cu": [2.31, 2.38, 2.43, 2.43, 2.49, 2.68, 2.79, 2.84]}, "next_atom_beyond_those_A": 3.02, "Voronoi_volume_A3": 14.3, "Bader_charge_e": 0.08}, "top_over_its_two_ends_eV": {"r²SCAN": [0.51, 0.47]}, "top_over_the_lowest_form_eV": {"r²SCAN": 1.02}}, {"hop": 5, "between_forms": ["H", "E"], "atoms_that_move_A": [["Cu", 2.08]], "Cu_at_the_top": {"height_A": 1.07, "neighbours_A": {"Cu": [2.34, 2.4, 2.41, 2.42, 2.52, 2.67, 2.74, 2.95]}, "next_atom_beyond_those_A": 3.09, "Voronoi_volume_A3": 14.5, "Bader_charge_e": 0.08}, "top_over_its_two_ends_eV": {"r²SCAN": [0.41, 0.51]}, "top_over_the_lowest_form_eV": {"r²SCAN": 1.02}}, {"hop": 6, "between_forms": ["one that isn't listed", "one that isn't listed"], "atoms_that_move_A": [["Cu", 2.29]], "Cu_at_the_top": {"height_A": 0.11, "neighbours_A": {"Cu": [2.38, 2.39, 2.41, 2.43, 2.58, 2.73, 2.73, 2.86, 2.88], "P": [2.88]}, "next_atom_beyond_those_A": 3.26, "Voronoi_volume_A3": 14.3, "Bader_charge_e": 0.09}, "top_over_the_lowest_form_eV": {"r²SCAN": 1.03}}], "lowest_route_along_[1-10]": {"hops_in_a_repeat": 5, "repeat_A": {"[1-10]": 2.53, "[11-1]": 0.0}, "highest_hop": 2, "migration_barrier_eV": {"r²SCAN": 0.74, "PBEsol": 0.76, "RPBE": 0.65}}, "lowest_route_along_[11-1]": {"hops_in_a_repeat": 15, "repeat_A": {"[1-10]": 2.53, "[11-1]": 6.19}, "highest_hop": 6, "migration_barrier_eV": {"r²SCAN": 1.03, "PBEsol": 1.04, "RPBE": 0.89}}}, {"defect": "P as an interstitial, or on a site beside an interstitial Cu atom", "searched": {"PET-MAD": {"starts": 183, "forms": 57, "paths": 249}, "r²SCAN": {"forms": 11, "paths": 12, "further_tops_looked_at": 3}}, "forms": [{"form": "A", "P": {"height_A": 1.12, "neighbours_A": {"Cu": [2.15, 2.17, 2.18, 2.34, 2.34, 2.34, 2.34, 2.45]}, "next_atom_beyond_those_A": 2.79, "Voronoi_volume_A3": 10.0, "from_the_nearest_Cu_site_A": 1.8, "Bader_charge_e": -0.53}, "host_atoms_well_off_their_sites": 6, "over_the_lowest_form_eV": {"r²SCAN": 0.0}}, {"form": "B", "P": {"height_A": 1.82, "neighbours_A": {"Cu": [2.15, 2.18, 2.31, 2.32, 2.38, 2.38, 2.39, 2.57, 2.76]}, "next_atom_beyond_those_A": 3.09, "Voronoi_volume_A3": 10.6, "from_the_nearest_Cu_site_A": 1.12, "Bader_charge_e": -0.5}, "host_atoms_well_off_their_sites": 1, "over_the_lowest_form_eV": {"r²SCAN": 0.3}}, {"form": "C", "P": {"height_A": 0.04, "neighbours_A": {"Cu": [2.38, 2.44, 2.46, 2.47, 2.48, 2.48, 2.49, 2.49, 2.49, 2.68]}, "next_atom_beyond_those_A": 3.09, "Voronoi_volume_A3": 11.8, "from_the_nearest_Cu_site_A": 0.35, "Bader_charge_e": -0.58}, "Cu_atom_farthest_off_a_site": {"height_A": 0.1, "neighbours_A": {"Cu": [2.21, 2.22, 2.31, 2.33, 2.36, 2.43, 2.46, 2.53, 2.68, 2.72]}, "next_atom_beyond_those_A": 3.38, "Voronoi_volume_A3": 10.6, "from_the_nearest_Cu_site_A": 1.31}, "P_to_that_A": 3.95, "host_atoms_well_off_their_sites": 2, "over_the_lowest_form_eV": {"r²SCAN": 0.64}}], "main_hops": [{"hop": 1, "between_forms": ["B", "B"], "atoms_that_move_A": [["P", 1.72], ["Cu", 1.06], ["Cu", 1.06]], "P_at_the_top": {"height_A": 1.74, "neighbours_A": {"Cu": [2.15, 2.21, 2.23, 2.23, 2.32, 2.42, 2.43]}, "next_atom_beyond_those_A": 3.11, "Voronoi_volume_A3": 11.0, "Bader_charge_e": -0.46}, "top_over_its_two_ends_eV": {"r²SCAN": [0.15, 0.15]}, "top_over_the_lowest_form_eV": {"r²SCAN": 0.45}}, {"hop": 2, "between_forms": ["B", "B"], "atoms_that_move_A": [["Cu", 1.43], ["P", 0.81]], "P_at_the_top": {"height_A": 2.1, "neighbours_A": {"Cu": [2.09, 2.16, 2.17, 2.31, 2.4, 2.41, 2.47, 2.48]}, "next_atom_beyond_those_A": 2.94, "Voronoi_volume_A3": 10.2, "Bader_charge_e": -0.51}, "top_over_its_two_ends_eV": {"r²SCAN": [0.18, 0.18]}, "top_over_the_lowest_form_eV": {"r²SCAN": 0.48}}, {"hop": 3, "between_forms": ["A", "C"], "atoms_that_move_A": [["Cu", 2.31], ["P", 2.07], ["Cu", 1.97], ["Cu", 1.83]], "P_at_the_top": {"height_A": 0.26, "neighbours_A": {"Cu": [2.25, 2.29, 2.32, 2.4, 2.47, 2.51, 2.59, 2.66, 2.69, 2.76, 2.8]}, "next_atom_beyond_those_A": 3.43, "Voronoi_volume_A3": 11.6, "Bader_charge_e": -0.51}, "top_over_its_two_ends_eV": {"r²SCAN": [1.01, 0.37]}, "top_over_the_lowest_form_eV": {"r²SCAN": 1.01}}], "lowest_route_along_[1-10]": {"hops_in_a_repeat": 2, "repeat_A": {"[1-10]": 2.53, "[11-1]": 0.0}, "highest_hop": 2, "migration_barrier_eV": {"r²SCAN": 0.48, "PBEsol": 0.49, "RPBE": 0.41}}, "lowest_route_along_[11-1]": {"highest_hop": 3, "migration_barrier_eV": {"r²SCAN": 1.01, "PBEsol": 1.04, "RPBE": 0.96}}}], "result": {"in the perfect crystal": {"carried_in_r²SCAN_by": "P in place of Cu, with one Cu vacancy", "activation_energy_eV": {"r²SCAN": 1.5, "PBEsol": 1.64, "RPBE": 1.29}}, "along [1-10]": {"carried_in_r²SCAN_by": "P as an interstitial, or on a site beside an interstitial Cu atom", "activation_energy_eV": {"r²SCAN": 1.09, "PBEsol": 1.17, "RPBE": 0.88}}, "along [11-1]": {"carried_in_r²SCAN_by": "P in place of Cu, with one Cu vacancy", "activation_energy_eV": {"r²SCAN": 1.49, "PBEsol": 1.59, "RPBE": 1.29}}, "segregation_energy_eV_negative_if_bound": {"r²SCAN": -0.34, "PBEsol": -0.33, "RPBE": -0.3}, "easiest_top_over_the_lowest_state_in_the_perfect_crystal_eV": {"r²SCAN": 0.74, "PBEsol": 0.85, "RPBE": 0.58}, "easiest_direction_less_the_perfect_crystal_eV": {"r²SCAN": -0.42, "PBEsol": -0.46, "RPBE": -0.41}, "agreement": "The methods agree on the sign. In r²SCAN, PBEsol and RPBE the activation energy is lower along the boundary. They span 0.05 eV, or 11% of the largest.", "with_the_segregation_energy_counted": {"about": "That difference plus the segregation energy is the change in the activation energy of the flux of P, while it's dilute and in equilibrium with the perfect crystal. A strongly bound one soon fills its sites, and then gains less.", "easiest_direction_less_the_perfect_crystal_eV": {"r²SCAN": -0.76, "PBEsol": -0.79, "RPBE": -0.71}, "agreement": "The methods agree on the sign. In r²SCAN, PBEsol and RPBE that flux has a lower activation energy along the boundary. They span 0.08 eV, or 10% of the largest."}, "log10_rates": {"about": "The common logarithm of (kT/h) exp(−E/kT), per second, with that activation energy as E. The prefactor is assumed, and entropies and correlation are left out, so it may be off by a few powers of ten.", "at_100_C": {"easiest direction": {"r²SCAN": -1.8, "PBEsol": -2.9, "RPBE": 1.0, "spread": 3.9}, "perfect crystal": {"r²SCAN": -7.4, "PBEsol": -9.3, "RPBE": -4.5, "spread": 4.8}}, "at_400_C": {"easiest direction": {"r²SCAN": 5.0, "PBEsol": 4.4, "RPBE": 6.6, "spread": 2.2}, "perfect crystal": {"r²SCAN": 1.9, "PBEsol": 0.9, "RPBE": 3.5, "spread": 2.6}}}}, "structures": {"of": "P as an interstitial, or on a site beside an interstitial Cu atom, at the boundary, relaxed in r²SCAN", "cell_A": [[5.0567, 6.1932, 0.0], [-5.0567, 6.1932, 0.0], [0.0, 0.0, 42.5377]], "boundary_at_z_A": 21.27, "symbols": "Cu Cu Cu Cu Cu Cu Cu Cu Cu Cu Cu Cu Cu Cu Cu Cu Cu Cu Cu Cu Cu Cu Cu Cu Cu Cu Cu Cu Cu Cu Cu Cu Cu Cu Cu Cu Cu Cu Cu Cu Cu Cu Cu Cu Cu Cu Cu Cu Cu Cu Cu Cu Cu Cu Cu Cu Cu Cu Cu Cu Cu Cu Cu Cu Cu Cu Cu Cu Cu Cu Cu Cu Cu Cu Cu Cu Cu Cu Cu Cu Cu Cu Cu Cu Cu Cu Cu Cu Cu Cu Cu Cu Cu Cu Cu Cu Cu Cu Cu Cu Cu Cu Cu Cu Cu Cu Cu Cu Cu Cu Cu Cu Cu Cu Cu Cu Cu Cu Cu Cu Cu Cu Cu Cu Cu Cu Cu Cu Cu Cu Cu Cu Cu Cu Cu Cu Cu Cu Cu Cu Cu Cu Cu Cu Cu Cu Cu Cu Cu Cu Cu Cu Cu Cu Cu Cu Cu Cu Cu Cu Cu Cu Cu Cu Cu Cu Cu Cu Cu Cu Cu Cu Cu Cu Cu Cu Cu Cu Cu Cu Cu Cu Cu Cu Cu Cu Cu Cu Cu Cu Cu Cu Cu Cu Cu Cu Cu Cu Cu Cu Cu Cu Cu Cu Cu Cu Cu Cu Cu Cu Cu Cu Cu Cu Cu Cu Cu Cu Cu Cu Cu Cu Cu Cu Cu Cu Cu Cu Cu Cu Cu Cu P", "lowest_form_A": [[-1.26, 10.34, 0.87], [-2.53, 6.25, 0.92], [-2.53, 9.82, 40.98], [-1.26, 11.95, 41.42], [-1.26, 8.12, 42.4], [1.26, 4.15, 0.87], [0.0, 0.06, 0.92], [0.0, 3.63, 40.98], [1.26, 5.76, 41.42], [1.26, 1.93, 42.4], [1.26, 10.34, 0.87], [0.0, 6.25, 0.92], [0.0, 9.82, 40.98], [1.26, 11.95, 41.42], [1.26, 8.12, 42.4], [3.79, 10.34, 0.87], [2.53, 6.25, 0.92], [2.53, 9.82, 40.98], [3.79, 11.95, 41.42], [3.79, 8.12, 42.4], [-2.53, 8.53, 2.01], [-1.26, 6.6, 2.95], [-2.53, 10.71, 3.2], [-1.26, 8.76, 4.17], [-2.53, 6.72, 5.0], [-1.26, 10.85, 5.5], [-2.53, 8.83, 6.34], [-1.26, 6.76, 7.11], [-2.53, 10.9, 7.73], [-1.26, 8.85, 8.51], [-2.53, 6.79, 9.25], [-1.27, 10.93, 9.93], [-2.52, 8.87, 10.68], [-1.26, 6.81, 11.42], [-2.52, 10.95, 12.12], [-1.26, 8.89, 12.85], [-2.53, 6.83, 13.59], [-1.25, 10.97, 14.31], [-2.52, 8.91, 15.0], [-1.28, 6.85, 15.79], [-2.48, 11.0, 16.46], [-1.27, 8.94, 17.18], [-2.58, 6.88, 17.96], [-1.23, 11.1, 18.95], [-2.51, 8.96, 19.28], [-1.31, 7.04, 20.24], [-1.27, 9.71, 21.22], [-1.31, 7.72, 22.67], [-2.5, 11.81, 21.9], [-2.54, 9.77, 23.4], [-1.25, 11.83, 24.09], [-2.55, 7.71, 24.85], [-1.27, 9.77, 25.56], [-2.51, 11.84, 26.31], [-1.27, 7.71, 27.01], [-2.52, 9.78, 27.76], [-1.26, 11.85, 28.48], [-2.53, 7.72, 29.2], [-1.26, 9.79, 29.93], [-2.53, 11.86, 30.65], [-1.26, 7.74, 31.38], [-2.53, 9.8, 32.11], [-1.27, 11.87, 32.83], [-2.53, 7.75, 33.55], [-1.26, 9.82, 34.29], [-2.53, 11.88, 35.0], [-1.26, 7.76, 35.72], [-2.53, 9.83, 36.48], [-1.26, 11.89, 37.17], [-2.53, 7.78, 37.88], [-1.26, 9.84, 38.7], [-2.53, 11.9, 39.32], [-1.26, 7.79, 40.02], [0.0, 2.33, 2.01], [1.27, 0.4, 2.95], [0.0, 4.51, 3.2], [1.27, 2.57, 4.18], [0.0, 0.53, 5.0], [1.26, 4.66, 5.5], [0.0, 2.64, 6.35], [1.26, 0.57, 7.11], [0.0, 4.71, 7.74], [1.27, 2.66, 8.51], [-0.0, 0.6, 9.25], [1.26, 4.73, 9.94], [-0.0, 2.68, 10.68], [1.26, 0.62, 11.41], [-0.0, 4.76, 12.13], [1.27, 2.7, 12.84], [-0.0, 0.64, 13.56], [1.27, 4.78, 14.3], [-0.0, 2.72, 14.98], [1.24, 0.66, 15.75], [-0.01, 4.8, 16.44], [1.26, 2.74, 17.12], [-0.01, 0.7, 17.99], [1.42, 4.81, 18.53], [-0.01, 2.82, 19.24], [1.24, 0.9, 20.23], [1.28, 3.5, 21.26], [1.25, 1.47, 22.64], [-0.0, 5.72, 22.2], [-0.0, 3.55, 23.44], [1.3, 5.64, 24.18], [-0.0, 1.51, 24.85], [1.26, 3.58, 25.6], [-0.0, 5.65, 26.31], [1.26, 1.52, 27.04], [-0.0, 3.59, 27.77], [1.27, 5.66, 28.48], [-0.0, 1.53, 29.21], [1.26, 3.6, 29.93], [-0.0, 5.67, 30.65], [1.27, 1.54, 31.38], [-0.0, 3.61, 32.11], [1.26, 5.68, 32.83], [-0.0, 1.56, 33.55], [1.26, 3.62, 34.29], [0.0, 5.69, 35.0], [1.26, 1.57, 35.72], [0.0, 3.64, 36.48], [1.26, 5.7, 37.17], [0.0, 1.58, 37.88], [1.26, 3.65, 38.7], [0.0, 5.7, 39.32], [1.26, 1.6, 40.02], [0.0, 8.53, 2.01], [1.27, 6.6, 2.95], [0.0, 10.71, 3.2], [1.27, 8.76, 4.17], [0.0, 6.72, 5.0], [1.27, 10.86, 5.5], [0.0, 8.83, 6.34], [1.26, 6.76, 7.11], [0.0, 10.9, 7.73], [1.26, 8.85, 8.51], [-0.0, 6.79, 9.26], [1.26, 10.93, 9.93], [-0.0, 8.87, 10.68], [1.26, 6.81, 11.42], [-0.0, 10.95, 12.11], [1.25, 8.89, 12.85], [-0.0, 6.84, 13.6], [1.24, 10.97, 14.3], [-0.0, 8.93, 15.04], [1.27, 6.85, 15.79], [-0.0, 11.02, 16.6], [1.26, 8.94, 17.18], [-0.01, 6.86, 17.97], [1.22, 11.1, 18.95], [-0.01, 8.97, 19.28], [1.3, 7.03, 20.24], [1.25, 9.71, 21.22], [1.3, 7.72, 22.67], [-0.0, 11.78, 21.8], [-0.01, 9.77, 23.38], [1.24, 11.83, 24.09], [-0.0, 7.7, 24.82], [1.26, 9.77, 25.56], [-0.0, 11.84, 26.29], [1.26, 7.71, 27.01], [-0.0, 9.78, 27.74], [1.25, 11.85, 28.48], [-0.0, 7.73, 29.2], [1.26, 9.79, 29.93], [-0.0, 11.86, 30.66], [1.26, 7.74, 31.38], [-0.0, 9.8, 32.11], [1.26, 11.87, 32.83], [-0.0, 7.75, 33.55], [1.26, 9.82, 34.29], [0.0, 11.88, 35.0], [1.26, 7.76, 35.72], [0.0, 9.83, 36.48], [1.26, 11.89, 37.17], [0.0, 7.78, 37.88], [1.26, 9.84, 38.7], [0.0, 11.9, 39.32], [1.27, 7.79, 40.02], [2.53, 8.53, 2.01], [3.79, 6.6, 2.95], [2.53, 10.71, 3.2], [3.8, 8.76, 4.18], [2.53, 6.72, 5.0], [3.79, 10.85, 5.5], [2.53, 8.83, 6.34], [3.79, 6.76, 7.11], [2.53, 10.9, 7.73], [3.79, 8.85, 8.51], [2.52, 6.79, 9.25], [3.79, 10.93, 9.94], [2.52, 8.87, 10.68], [3.79, 6.81, 11.41], [2.52, 10.95, 12.12], [3.78, 8.89, 12.84], [2.52, 6.83, 13.59], [3.78, 10.97, 14.3], [2.51, 8.91, 15.0], [3.8, 6.85, 15.75], [2.46, 11.0, 16.45], [3.78, 8.93, 17.11], [2.57, 6.88, 17.96], [3.62, 11.0, 18.52], [2.5, 8.96, 19.28], [3.8, 7.09, 20.23], [3.76, 9.69, 21.27], [3.8, 7.66, 22.64], [2.49, 11.81, 21.9], [2.53, 9.77, 23.4], [3.74, 11.84, 24.18], [2.54, 7.71, 24.86], [3.79, 9.77, 25.6], [2.5, 11.84, 26.31], [3.8, 7.72, 27.04], [2.52, 9.78, 27.76], [3.79, 11.85, 28.48], [2.52, 7.72, 29.2], [3.79, 9.79, 29.93], [2.53, 11.86, 30.65], [3.79, 7.74, 31.38], [2.53, 9.8, 32.11], [3.79, 11.87, 32.83], [2.53, 7.75, 33.55], [3.79, 9.82, 34.29], [2.53, 11.88, 35.0], [3.79, 7.76, 35.72], [2.53, 9.83, 36.48], [3.79, 11.89, 37.17], [2.53, 7.78, 37.88], [3.79, 9.84, 38.7], [2.53, 11.9, 39.32], [3.79, 7.79, 40.02], [-0.02, 5.1, 20.14]], "top_of_the_easiest_route_A": [[-1.26, 10.34, 0.87], [-2.53, 6.25, 0.92], [-2.53, 9.82, 40.98], [-1.26, 11.95, 41.42], [-1.26, 8.12, 42.4], [1.26, 4.15, 0.87], [0.0, 0.06, 0.92], [0.0, 3.63, 40.98], [1.26, 5.76, 41.42], [1.26, 1.93, 42.4], [1.26, 10.34, 0.87], [0.0, 6.25, 0.92], [0.0, 9.82, 40.98], [1.26, 11.95, 41.42], [1.26, 8.12, 42.4], [3.79, 10.34, 0.87], [2.53, 6.25, 0.92], [2.53, 9.82, 40.98], [3.79, 11.95, 41.42], [3.79, 8.12, 42.4], [-2.53, 8.52, 2.01], [-1.26, 6.58, 2.94], [-2.53, 10.69, 3.21], [-1.26, 8.73, 4.18], [-2.53, 6.68, 5.0], [-1.26, 10.81, 5.51], [-2.53, 8.78, 6.36], [-1.26, 6.71, 7.11], [-2.53, 10.84, 7.75], [-1.26, 8.79, 8.53], [-2.53, 6.72, 9.26], [-1.27, 10.85, 9.95], [-2.53, 8.79, 10.7], [-1.27, 6.73, 11.43], [-2.54, 10.86, 12.13], [-1.27, 8.8, 12.87], [-2.53, 6.74, 13.6], [-1.27, 10.87, 14.29], [-2.53, 8.81, 15.06], [-1.27, 6.75, 15.78], [-2.53, 10.88, 16.46], [-1.27, 8.79, 17.27], [-2.54, 6.78, 17.96], [-1.27, 10.8, 18.61], [-2.54, 8.85, 19.58], [-1.27, 6.78, 20.11], [-1.27, 10.46, 21.08], [-1.27, 8.25, 22.2], [-2.52, 12.41, 22.14], [-2.53, 10.1, 23.27], [-2.5, 7.94, 24.54], [-1.27, 9.93, 25.52], [-2.54, 11.99, 26.39], [-1.27, 7.88, 26.92], [-2.51, 9.92, 27.76], [-1.27, 11.99, 28.53], [-2.51, 7.86, 29.2], [-1.26, 9.91, 29.95], [-2.54, 11.98, 30.68], [-1.26, 7.84, 31.39], [-2.53, 9.9, 32.12], [-1.26, 11.96, 32.84], [-2.53, 7.83, 33.56], [-1.26, 9.89, 34.3], [-2.53, 11.95, 35.01], [-1.26, 7.82, 35.72], [-2.53, 9.88, 36.49], [-1.26, 11.94, 37.17], [-2.53, 7.81, 37.88], [-1.26, 9.87, 38.7], [-2.53, 11.92, 39.32], [-1.26, 7.8, 40.02], [0.0, 2.33, 2.01], [1.26, 0.39, 2.94], [0.0, 4.5, 3.21], [1.27, 2.54, 4.18], [0.0, 0.49, 5.0], [1.27, 4.62, 5.52], [0.0, 2.58, 6.36], [1.26, 0.51, 7.12], [-0.0, 4.65, 7.75], [1.26, 2.59, 8.53], [-0.0, 0.53, 9.26], [1.26, 4.66, 9.94], [-0.0, 2.6, 10.7], [1.26, 0.54, 11.43], [-0.0, 4.67, 12.13], [1.26, 2.61, 12.88], [-0.0, 0.55, 13.59], [1.26, 4.68, 14.31], [0.0, 2.62, 15.06], [1.26, 0.56, 15.76], [0.0, 4.69, 16.48], [1.28, 2.63, 17.25], [-0.0, 0.57, 17.9], [1.27, 4.7, 18.63], [0.03, 2.68, 19.42], [1.24, 0.52, 20.08], [1.27, 4.36, 21.05], [1.31, 2.12, 21.97], [0.02, 6.17, 22.17], [0.0, 3.81, 23.26], [1.24, 5.8, 24.21], [0.17, 1.68, 25.0], [1.3, 3.75, 25.55], [-0.01, 5.82, 26.31], [1.32, 1.68, 27.06], [0.01, 3.73, 27.72], [1.25, 5.79, 28.51], [0.01, 1.66, 29.21], [1.26, 3.72, 29.93], [-0.01, 5.78, 30.66], [1.27, 1.65, 31.38], [-0.0, 3.71, 32.1], [1.26, 5.77, 32.84], [0.0, 1.64, 33.55], [1.26, 3.7, 34.3], [-0.0, 5.76, 35.01], [1.26, 1.63, 35.72], [0.0, 3.69, 36.49], [1.26, 5.74, 37.17], [0.0, 1.62, 37.88], [1.26, 3.67, 38.7], [0.0, 5.72, 39.32], [1.27, 1.61, 40.02], [0.0, 8.52, 2.01], [1.27, 6.58, 2.94], [0.0, 10.69, 3.21], [1.27, 8.73, 4.18], [0.0, 6.68, 5.0], [1.26, 10.81, 5.52], [0.0, 8.78, 6.36], [1.26, 6.71, 7.12], [-0.0, 10.84, 7.75], [1.26, 8.79, 8.53], [-0.0, 6.72, 9.26], [1.26, 10.85, 9.94], [-0.0, 8.79, 10.7], [1.26, 6.73, 11.43], [-0.0, 10.86, 12.13], [1.26, 8.8, 12.88], [-0.01, 6.74, 13.6], [1.26, 10.87, 14.31], [-0.01, 8.81, 15.06], [1.25, 6.75, 15.76], [-0.02, 10.88, 16.46], [1.24, 8.82, 17.25], [-0.0, 6.78, 17.96], [1.23, 10.9, 18.63], [-0.0, 8.85, 19.58], [1.27, 6.71, 20.08], [1.26, 10.55, 21.05], [1.19, 8.31, 21.97], [-0.03, 12.4, 22.14], [-0.01, 10.1, 23.27], [1.28, 12.0, 24.21], [-0.04, 7.94, 24.54], [1.22, 9.94, 25.55], [0.01, 11.98, 26.39], [1.2, 7.87, 27.05], [-0.02, 9.92, 27.76], [1.27, 11.98, 28.51], [-0.02, 7.86, 29.2], [1.26, 9.91, 29.93], [0.0, 11.97, 30.68], [1.26, 7.84, 31.38], [0.0, 9.9, 32.12], [1.27, 11.96, 32.84], [0.0, 7.83, 33.56], [1.27, 9.89, 34.3], [0.0, 11.95, 35.01], [1.27, 7.82, 35.72], [0.0, 9.88, 36.49], [1.27, 11.94, 37.17], [0.0, 7.81, 37.88], [1.27, 9.87, 38.7], [0.0, 11.92, 39.32], [1.27, 7.8, 40.02], [2.53, 8.52, 2.01], [3.79, 6.58, 2.94], [2.53, 10.69, 3.21], [3.8, 8.73, 4.18], [2.53, 6.68, 5.0], [3.79, 10.81, 5.51], [2.53, 8.78, 6.36], [3.79, 6.71, 7.12], [2.53, 10.84, 7.75], [3.79, 8.79, 8.53], [2.53, 6.72, 9.26], [3.79, 10.85, 9.95], [2.53, 8.79, 10.7], [3.79, 6.73, 11.43], [2.52, 10.86, 12.13], [3.79, 8.8, 12.88], [2.52, 6.74, 13.59], [3.79, 10.87, 14.31], [2.52, 8.81, 15.06], [3.79, 6.75, 15.75], [2.51, 10.88, 16.48], [3.79, 8.82, 17.23], [2.52, 6.76, 17.9], [3.78, 10.92, 18.61], [2.48, 8.88, 19.41], [3.78, 6.54, 19.97], [3.79, 10.69, 20.97], [3.76, 8.42, 21.34], [2.5, 12.36, 22.17], [2.52, 9.99, 23.26], [3.79, 12.0, 24.19], [2.36, 7.88, 24.99], [3.79, 9.93, 25.55], [2.52, 12.02, 26.31], [3.79, 7.86, 27.07], [2.52, 9.93, 27.72], [3.79, 12.0, 28.46], [2.51, 7.86, 29.21], [3.79, 9.92, 29.91], [2.54, 11.97, 30.66], [3.79, 7.84, 31.37], [2.53, 9.9, 32.1], [3.79, 11.96, 32.84], [2.53, 7.83, 33.55], [3.79, 9.89, 34.29], [2.53, 11.95, 35.01], [3.79, 7.82, 35.72], [2.53, 9.88, 36.49], [3.79, 11.94, 37.17], [2.53, 7.81, 37.88], [3.79, 9.87, 38.7], [2.53, 11.92, 39.32], [3.8, 7.8, 40.02], [-1.27, 12.03, 24.28], [-1.26, 14.15, 23.37]]}, "notes_on_the_results": {"doubts": ["For P in place of Cu, with one Cu vacancy, at the boundary: in this narrow cell it can travel through its periodic image, by a closed row of displaced atoms or by leaving a part of itself behind, which is no lone defect's route. Such forms, and the hops whose proposed paths do so, were set aside. ", "For P as an interstitial, or on a site beside an interstitial Cu atom, at the boundary: in its lowest form the two sides have sheared by 0.5 Å, which one defect couldn't do to a wide boundary, so its energy depends on the cell's coverage.", "For P as an interstitial, or on a site beside an interstitial Cu atom, at the boundary: its highest hop along [11-1] moves 4 atoms at once, by 8.2 Å in all, in a cell only 8.0 Å wide, so its barrier may depend on that width."]}, "run_times": ["search for forms and paths on the learned potential PET-MAD, 29 runs (107 to 233 atoms): 1 to 2,527 s each on 8 vCPUs (AMD EPYC, AMD EPYC 9755, Intel Xeon).", "search for forms and paths on the learned potential PET-MAD, 4 runs (231 to 233 atoms): 45 to 6,493 s each on 16 vCPUs (AMD EPYC, AMD EPYC 9755, Intel Xeon).", "force constants on the learned potential PET-MAD, from which DFT's optimiser starts, 35 runs (231 to 233 atoms): 78 to 479 s each on 8 vCPUs (AMD EPYC, AMD EPYC 9755, Intel Xeon).", "r²SCAN relaxations of forms, paths and saddles in the DFT code, 42 runs (231 to 233 atoms): 15 to 165 s each on one H100.", "r²SCAN single point, with a search for lower electronic states, in the DFT code, 23 runs (231 to 233 atoms): 101 to 139 s each on one H100.", "PBEsol stresses of the perfect crystal, for its lattice, in the DFT code (1 atoms): 4 s on 16 vCPUs (AMD EPYC).", "PBEsol single point, with a search for lower electronic states, in the DFT code, 12 runs (231 to 233 atoms): 42 to 56 s each on one H100.", "RPBE stresses of the perfect crystal, for its lattice, in the DFT code (1 atoms): 5 s on 16 vCPUs (AMD EPYC).", "RPBE single point, with a search for lower electronic states, in the DFT code, 12 runs (231 to 233 atoms): 45 to 58 s each on one H100.", "r²SCAN single point, with a search for lower electronic states, in the DFT code, 4 runs (107 to 232 atoms): 30 to 110 s each on one H200.", "PBEsol single point, with a search for lower electronic states, in the DFT code (232 atoms): 45 s on one H200.", "RPBE single point, with a search for lower electronic states, in the DFT code (232 atoms): 41 s on one H200.", "r²SCAN relaxations of forms, paths and saddles in the DFT code, 8 runs (107 to 109 atoms): 58 to 1,344 s each on 8 vCPUs (AMD EPYC).", "r²SCAN single point, with a search for lower electronic states, in the DFT code, 4 runs (108 to 109 atoms): 359 to 371 s each on 16 vCPUs (AMD EPYC).", "PBEsol single point, with a search for lower electronic states, in the DFT code, 7 runs (107 to 109 atoms): 307 to 333 s each on 8 vCPUs (AMD EPYC).", "RPBE single point, with a search for lower electronic states, in the DFT code, 7 runs (107 to 109 atoms): 325 to 412 s each on 8 vCPUs (AMD EPYC)."]}